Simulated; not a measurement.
{"formula": "GdTi0.125Ga0.875O3", "space_group": "Pnma", "property": "random alloy", "of": {"alloy": "GdTi1-xGaxO3", "x": 0.875}, "method": {"name": "r²SCAN+U (U = 1.4 eV on Ti) on a special quasirandom cell of 80 atoms, at 0 K and without the entropy of mixing; the gap is HSE06's without spin–orbit coupling, from that cell's highest filled level to its lowest empty one", "program": "The DFT code, and icet 4.0 for the arrangement", "known_error": "In our tests on seven magnetic oxides of Ti or V, HSE06's gap was 0.9 to 2.2 eV wider than the measured one."}, "notes": ["The gap is that of one small arrangement, whose outermost levels may lie on a few atoms, so it can differ in a larger cell.", "In our tests two codes' mixing energies differed by up to 1.3 meV per atom, which here would be 0.06 eV in the interaction parameter.", "r²SCAN+U can choose the wrong magnetic order for an end member, or give one to a crystal that really has none.", "The cell holds only 2 Ti atoms, so it is a rough stand-in for a random alloy.", "The distances are means over each shared site's 6 nearest atoms."], "structure": {"cell": {"a": 5.571, "b": 7.615, "c": 5.332}, "sites": [["Gd", "4c", 0.0627, 0.25, 0.4836], [{"Ti": 0.125, "Ga": 0.875}, "4a", 0, 0, 0], ["O", "4c", 0.471, 0.25, 0.5986], ["O", "8d", 0.1993, 0.5509, 0.6992]], "relaxed_in": "r²SCAN+U", "starting_structure": "one between the relaxed GdTiO3 and GdGaO3, both begun in the structure of GdTiO3, which is a calculated one from the Materials Project"}, "values": {"band_gap_eV": 2.47, "mixing_energy_meV_per_atom": 2.5, "interaction_parameter_eV_per_shared_site": 0.113, "formation_energy_eV_per_atom": -3.09, "net_spin_moment_μB_per_atom": 1.37, "mean_sizes_of_spin_moments_in_atomic_spheres_μB": {"Gd": 6.86, "Ti": 0.65}, "density_g_per_cm3": 7.99, "volume_Å3_per_atom": 11.31, "volume_above_vegards_law_percent": 0.1, "mean_nearest_neighbour_distances_Å": {"Ti–O": 2.03, "Ga–O": 1.99}}, "ground_state": {"method": "r²SCAN+U", "program": "dft", "energy_above_hull_meV_per_atom": 35}, "notes_on_the_results": {"notes": ["Among measured and predicted phases the hull is of Gd3Ga5O12 (Ia-3d), Gd3GaO6 (Cmc2_1), Gd2TiO5 (Pnma) and Ga, and lies 33 meV per atom below the end members in this structure, from which the mixing energy is taken.", "The cell's spins were started in the ferrimagnetic order that was found for GdTiO3, with its ions' orbitals filled as in the end members. Another cell, which was started in GdGaO3's order, gave a mixing energy of 2.8 meV per atom, at x = 0.875. No other start was tried, so a lower state may exist, and a real alloy's spins may be disordered. The mixing energy is taken from each end member's own lowest state, which for GdGaO3 is antiferromagnetic.", "Of its spins, 2 of the 2 on Ti ended against the net moment, and none had turned over.", "The structure is the supercell's average, in GdTiO3's symmetry, and the atoms lie up to 0.06 Å from its sites. A learned potential took the relaxation's first steps, and DFT finished it.", "The formation energy is relative to ferromagnetic hcp Gd, α-Ga, Ti's fitted energy and O₂'s fitted energy."]}, "run_times": {"this_property": ["r²SCAN+U single point, 27 runs (20 atoms, spin-polarised): from 12 s (24 k-points, light settings) to 42 s (180 k-points) on 4 vCPUs, summing to 11 min.", "r²SCAN+U single point, 18 runs (spin-polarised): from 9 s to 32 s (both of those: 20 atoms, 36 k-points, light settings) on 16 vCPUs, summing to 5.0 min.", "r²SCAN+U search for the lowest filling of the orbitals, 2 runs (20 atoms, 18 k-points, spin-polarised, light settings): 18 s to 3.8 min each on 4 vCPUs.", "r²SCAN+U relaxation, 2 runs (20 atoms, spin-polarised): 14 s (36 k-points, 6 steps) and 60 s (90 k-points, 8 steps) on 16 vCPUs.", "r²SCAN+U single point with band energies, 3 runs (20 atoms, 180 k-points, spin-polarised): from 13 s (bands at 10 k-points) to 26 s (bands at 73 k-points) on 16 vCPUs (AMD EPYC), summing to 56 s.", "The learned potential PET-OMat, first guess at the structure, which DFT may not use (20 atoms): 9 s on 4 vCPUs (AMD EPYC).", "r²SCAN single point, 12 runs (20 atoms, spin-polarised): from 17 s (36 k-points) to 29 s (36 k-points, light settings) on 4 vCPUs (Intel Xeon), summing to 4.7 min.", "r²SCAN single point, 12 runs (spin-polarised): from 8 s (40 atoms, 18 k-points, light settings) to 57 s (20 atoms, 200 k-points) on 16 vCPUs (Intel Xeon), summing to 4.2 min.", "r²SCAN relaxation, 3 runs (20 atoms, 36 k-points, spin-polarised): from 8 s (5 steps) to 24 s (6 steps) on 16 vCPUs, summing to 42 s.", "r²SCAN single point with band energies, 2 runs (20 atoms, 200 k-points, spin-polarised): 25 s (bands at 73 k-points) and 38 s (bands at 15 k-points) on 16 vCPUs.", "The learned potential PET-OMat, relaxations of the shaken end members, with the choice of their supercell (80 atoms): 24 s on 4 vCPUs (AMD EPYC).", "icet and the learned potential PET-OMat, search for a special quasirandom structure, and its relaxation to start DFT from (80 atoms): 35 s on 4 vCPUs (Intel Xeon).", "r²SCAN+U relaxation, 2 runs (80 atoms, 3×3×3 k-mesh, spin-polarised, 6 steps): 6.9 to 12 min each on 16 vCPUs (Intel Xeon).", "r²SCAN+U single point, 2 runs (80 atoms, 48 k-points, spin-polarised): 4.2 to 6.0 min each on 16 vCPUs.", "r²SCAN+U single point with band energies, 2 runs (80 atoms, 48 k-points, spin-polarised): 11 min (bands at 38 k-points) and 15 min (bands at 16 k-points) on 16 vCPUs.", "HSE06 single point (80 atoms, 8 k-points, spin-polarised): 5.7 min on 32 vCPUs (AMD EPYC).", "Together these used 22 vCPU-hours.", "Its runs, timed or not, include those on its pure end members."]}}